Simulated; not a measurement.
{"formula": "Ni8PdPt6", "space_group": "C2/m", "property": "Bader charges", "method": {"name": "r²SCAN, with Bader's analysis of the density", "program": "our DFT code", "known_error": "In our tests on over 100 crystals, our DFT code's and VASP's mean charges of an element differed by 0.01 e in the median, and by about 0.3 e at most, in perchlorates, where our DFT code's match a calculation with all the electrons."}, "notes": ["A Bader charge is not an oxidation state: in a salt it's usually smaller, and in an alloy it also counts how the atoms share the space.", "Our own script averages the atoms' charges, and gives any maximum of the density on a bond between two like atoms of a non-metal or metalloid to those atoms.", "Electrons between the atoms, as in an electride, count as an atom's unless the density has a maximum there.", "The values leave out spin–orbit coupling.", "The remaining notes are on the crystal's structure and ground state.", "r²SCAN can give a metal moments that are too large, or that the real one lacks, and can choose the wrong order."], "values": {"mean_charges_e": {"Ni": 0.34, "Pd": -0.07, "Pt": -0.44}, "mean_basin_volumes_Å3": {"Ni": 10.3, "Pd": 13.9, "Pt": 16.4}}, "structure": {"cell": {"a": 8.267, "b": 11.23, "c": 5.894, "beta": 134.6}, "sites": [["Ni", "4g", 0, 0.3325, 0], ["Ni", "4i", 0.4004, 0, 0.5965], ["Ni", "8j", 0.1035, 0.1671, 0.4048], ["Pd", "2a", 0, 0, 0], ["Pt", "4i", 0.2122, 0, 0.796], ["Pt", "8j", 0.1986, 0.3302, 0.7947]], "relaxed_in": "r²SCAN", "starting_structure": "a calculated one from the Alexandria database"}, "ground_state": {"method": "r²SCAN", "program": "our DFT code", "energy_above_hull_meV_per_atom": 33, "magnetic_order": "ferromagnetic"}, "run_times": {"this_property": ["Our DFT code, r²SCAN single point with Bader charges (15 atoms, 432 k-points, spin-polarised): 4.5 min on 16 vCPUs (Intel Xeon)."]}}